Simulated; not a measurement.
{"formula": "RhSi3As2", "space_group": "P1", "property": "electric field gradients and quadrupole couplings", "method": {"name": "r²SCAN", "program": "dft", "known_error": "In our tests on 74 crystals, 83 quadrupole couplings of various elements lay typically 10% from the measured ones, and within 25% four times in five, though small ones can be far off."}, "notes": ["The gradients are for atoms at rest. Vzz is the tensor's principal value of largest size. A coupling is the size of eQVzz/h, for the isotope's tabulated quadrupole moment Q (Stone, IAEA, INDC(NDS)-0833, 2021). A site's number counts its element's sites in the structure's order."], "caution": "Some of these results are doubtful; see the notes after them.", "values": {"sites": {"Rh1": {"Vzz_1e21_V_per_m2": 8.61, "asymmetry": 0.1}, "Rh2": {"Vzz_1e21_V_per_m2": 6.49, "asymmetry": 0.51}, "Si1": {"Vzz_1e21_V_per_m2": -4.28, "asymmetry": 0.27}, "Si2": {"Vzz_1e21_V_per_m2": -4.71, "asymmetry": 0.47}, "Si3": {"Vzz_1e21_V_per_m2": -3.31, "asymmetry": 0.7}, "Si4": {"Vzz_1e21_V_per_m2": -4.62, "asymmetry": 0.49}, "Si5": {"Vzz_1e21_V_per_m2": 7.41, "asymmetry": 0.39}, "Si6": {"Vzz_1e21_V_per_m2": -4.35, "asymmetry": 0.4}, "As1": {"Vzz_1e21_V_per_m2": -5.03, "asymmetry": 0.91, "Vzz_axis": "towards a neighbouring Rh", "isotope": "75As", "quadrupole_coupling_size_MHz": 37.9, "highest_NQR_line_MHz": 21.4}, "As2": {"Vzz_1e21_V_per_m2": -2.92, "asymmetry": 0.31, "Vzz_axis": "towards a neighbouring Rh", "isotope": "75As", "quadrupole_coupling_size_MHz": 21.9, "highest_NQR_line_MHz": 11.1}, "As3": {"Vzz_1e21_V_per_m2": -3.66, "asymmetry": 0.64, "Vzz_axis": "at 61° to its shortest bond (to Si)", "isotope": "75As", "quadrupole_coupling_size_MHz": 27.5, "highest_NQR_line_MHz": 14.7}, "As4": {"Vzz_1e21_V_per_m2": -3.25, "asymmetry": 0.48, "Vzz_axis": "at 18° to its shortest bond (to Si)", "isotope": "75As", "quadrupole_coupling_size_MHz": 24.4, "highest_NQR_line_MHz": 12.7}}}, "structure": {"cell": {"a": 5.244, "b": 5.693, "c": 7.748, "alpha": 95.5, "beta": 92.98, "gamma": 109.57}, "sites": [["Rh", "1a", 0, 0, 0], ["Rh", "1a", 0.1199, 0.2447, 0.3812], ["Si", "1a", 0.1827, 0.7357, 0.8247], ["Si", "1a", 0.3384, 0.0161, 0.2134], ["Si", "1a", 0.4621, 0.2827, 0.6188], ["Si", "1a", 0.7131, 0.6145, 0.0749], ["Si", "1a", 0.7811, 0.2516, 0.1603], ["Si", "1a", 0.8212, 0.8881, 0.4824], ["As", "1a", 0.3144, 0.3939, 0.889], ["As", "1a", 0.4284, 0.6604, 0.2974], ["As", "1a", 0.6249, 0.9789, 0.7437], ["As", "1a", 0.9144, 0.5305, 0.5597]], "relaxed_in": "r²SCAN", "starting_structure": "a calculated one from the Alexandria database"}, "ground_state": {"method": "r²SCAN", "program": "dft", "energy_above_hull_meV_per_atom": 77, "magnetic_order": "none"}, "notes_on_the_results": {"notes": ["By Löwdin's projections, As1's p orbital along the axis of Vzz holds 1.29 electrons, and the two across it 1.12 each on average; As3's p orbital along the axis of Vzz holds 1.20 electrons, and the two across it 1.16 each on average; As4's p orbital along the axis of Vzz holds 1.18 electrons, and the two across it 1.17 each on average. These counts move charge from anions to cations, so they compare only between sites with like neighbours, and to about 0.03 electron. In our tests an imbalance of under 0.2 electron followed the gradient poorly.", "Where the asymmetry is near 1, Vzz's sign and axis say little.", "The remaining notes are on the crystal's structure and ground state.", "At its size, the gap in r²SCAN is typically 20 to 40% too narrow, by our tests, and can be under half the real one."]}, "run_times": {"this_property": ["r²SCAN single point with electric field gradients (12 atoms, 196 k-points): 18 s on 16 vCPUs (AMD EPYC).", "r²SCAN single point (12 atoms, 196 k-points): 25 s on 16 vCPUs (AMD EPYC).", "Together these used 11 vCPU-minutes."]}}